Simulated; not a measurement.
{"formula": "Ni3Cu", "space_group": "P4/mmm", "property": "Bader charges", "method": {"name": "r²SCAN, with Bader's analysis of the density", "program": "our DFT code", "known_error": "In our tests on over 100 crystals, our DFT code's and VASP's mean charges of an element differed by 0.01 e in the median, and by about 0.3 e at most, in perchlorates, where our DFT code's match a calculation with all the electrons."}, "notes": ["A Bader charge is not an oxidation state: in a salt it's usually smaller, and in an alloy it also counts how the atoms share the space.", "Our own script averages the atoms' charges, and gives any maximum of the density on a bond between two like atoms of a non-metal or metalloid to those atoms.", "Electrons between the atoms, as in an electride, count as an atom's unless the density has a maximum there.", "The remaining notes are on the crystal's structure and ground state.", "r²SCAN can give a metal moments that are too large, or that the real one lacks, and can choose the wrong order."], "caution": "The crystal's structure or ground state is in some doubt; see the notes after the results.", "values": {"mean_charges_e": {"Ni": -0.01, "Cu": 0.02}, "mean_basin_volumes_Å3": {"Ni": 10.7, "Cu": 10.9}}, "structure": {"cell": {"a": 2.475, "c": 7.004}, "sites": [["Ni", "1a", 0, 0, 0], ["Ni", "2h", 0.5, 0.5, 0.2427], ["Cu", "1b", 0, 0, 0.5]], "relaxed_in": "r²SCAN", "starting_structure": "a calculated one from the Alexandria database"}, "ground_state": {"method": "r²SCAN", "program": "our DFT code", "energy_above_hull_meV_per_atom": 32, "magnetic_order": "antiferromagnetic", "kind_of_order_is_decided_in_this_method": false}, "notes_on_the_results": {"notes": ["The remaining notes are on the crystal's structure and ground state.", "Another structure of this formula, one from Alexandria in space group R-3m, lies 6 meV per atom below the crystal.", "The magnetic order is undecided, since the lowest states are too close to rank with confidence."]}, "run_times": {"this_property": ["Our DFT code, r²SCAN single point with Bader charges (8 atoms, 2,400 k-points, spin-polarised): 21 s on 16 vCPUs (AMD EPYC)."]}}